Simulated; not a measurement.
{"formula": "AgCuInGaTe4", "space_group": "I-4", "property": "surface energy and band edges", "of": {"face": "(1 1 0)", "terminations": ["Te, with AgGa at 0.15 Å beneath it as cut", "CuInTe2, with Te at 2.06 Å beneath it as cut"]}, "method": {"name": "r²SCAN+rVV10 on a slab, with HSE06 for the band edges that are marked so", "program": "dft", "known_error": "In our tests on ten faces, ionisation energies were on average 0.4 eV off in HSE06 and 0.8 in r²SCAN, and up to 1.1 and 1.7 too low (MgO), and seven faces' affinities 0.3 and 0.4 eV off on average, and up to 0.9 and 1.2; the surface energy is untested."}, "notes": ["The cut breaks 1.8 Ag–Te (2.76 Å), 1.8 Cu–Te (2.57 Å), 1.8 Ga–Te (2.63 Å) and 1.8 In–Te (2.81 Å) bonds per nm², for the two new faces together.", "The slab's two sides differ, so its energy and stress are their means, and any pair of numbers is in the order of the terminations.", "The slab is bare and stoichiometric. A learned potential (PET-OMat) chose its cut and starting positions, from which r²SCAN+rVV10 relaxed it, with its middle held. A reconstruction may have been missed.", "The remaining notes are on the crystal's structure and ground state.", "r²SCAN+rVV10 puts Cu's and Ag's filled d levels too high, so such a compound's gap is typically 0.6 to 1.1 eV too narrow, and can close.", "With spin–orbit coupling a gap in r²SCAN+rVV10 is usually too narrow, so it needn't be nearer the real one than the gap without."], "structure": {"cell": {"a": 6.256, "c": 12.25}, "sites": [["Ag", "2a", 0, 0, 0], ["Cu", "2c", 0, 0.5, 0.25], ["In", "2d", 0, 0.5, 0.75], ["Ga", "2b", 0, 0, 0.5], ["Te", "8g", 0.2241, 0.2581, 0.3744]], "relaxed_in": "r²SCAN+rVV10", "starting_structure": "a calculated one from the Materials Project", "slab": {"atoms": 40, "thickness_A": 22.1, "surface_cell": {"a": 7.56, "b": 7.56, "gamma": 108.3}}}, "values": {"mean_surface_energy_J_per_m2": 0.44, "ionisation_energy_eV": [4.94, 4.95], "electron_affinity_eV": [4.37, 4.37], "ionisation_energy_hse06_eV": [5.28, 5.28], "electron_affinity_hse06_eV": [4.17, 4.18], "mean_tensile_surface_stress_averaged_over_directions_N_per_m": 0.5, "outer_atoms_move_out_from_slab_middle_A": [{"Te": 0.01}, {"Te": {"least": 0.05, "greatest": 0.47}, "Cu": -0.64, "In": -0.63}]}, "ground_state": {"method": "r²SCAN+rVV10", "program": "dft", "energy_above_hull_meV_per_atom": 5, "magnetic_order": "none"}, "notes_on_the_results": {"notes": ["The values leave out spin–orbit coupling, which takes the crystal's gap from 0.58 to 0.40 eV, and can move both band edges."]}, "run_times": {"this_property": ["The learned potential PET-OMat, first guess at the structure, which DFT may not use (8 atoms): 8 s on 4 vCPUs (Intel Xeon).", "The learned potential PET-OMat, screening and relaxations of candidate slabs, 3 runs (at most 128 atoms): from 56 s (1 face) to 5.3 min (14 faces) on 16 vCPUs (AMD EPYC), summing to 8.0 min.", "r²SCAN+rVV10 single point, 26 runs: from 23 s (24 atoms, 9 k-points, cell with vacuum) to 11 min (64 atoms, 45 k-points, cell with vacuum) on 16 vCPUs, summing to 47 min.", "r²SCAN+rVV10 single point, 4 runs: from 17 s (8 atoms, 140 k-points) to 3.4 min (24 atoms, 20 k-points, cell with vacuum) on 4 vCPUs, summing to 5.9 min.", "r²SCAN+rVV10 relaxation in a fixed cell, 2 runs (24 atoms, cell with vacuum, 5 steps): 1.7 min (12 k-points) and 2.0 min (9 k-points) on 4 vCPUs.", "r²SCAN+rVV10 relaxation in a fixed cell, 8 runs (cell with vacuum): from 49 s (32 atoms, 12 k-points, 6 steps) to 5.0 min (48 atoms, 8 k-points, 16 steps) on 16 vCPUs (AMD EPYC), summing to 19 min.", "r²SCAN+rVV10 single point with band energies, 5 runs (cell with vacuum): from 72 s (32 atoms, 20 k-points, bands at 20 k-points) to 5.1 min (64 atoms, 15 k-points, bands at 17 k-points) on 16 vCPUs (AMD EPYC), summing to 14 min.", "r²SCAN+rVV10 single point with band energies (8 atoms, 75 k-points, bands at 1 k-point): 12 s on 4 vCPUs (AMD EPYC).", "HSE06 single point with band energies (8 atoms, 75 k-points, bands at 1 k-point): 34 s on 16 vCPUs (Intel Xeon).", "HSE06 single point, 3 runs (24 atoms, 9 k-points, cell with vacuum): 13 to 26 min each on 16 vCPUs, summing to 54 min.", "HSE06 single point, 2 runs (48 atoms, 6 k-points, cell with vacuum): 38 to 40 min each on 32 vCPUs (AMD EPYC).", "Together these used 80 vCPU-hours.", "These runs were for 6 cuts of its faces together."]}}